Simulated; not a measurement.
{"title": "Selective deposition: a molecule's loss from a full layer of hexyne [3-hexyne] on bare TiN(100), by H₂ [hydrogen]", "notation": "A star marks what is bound to the surface. Where an atom or a bond is called the face's, it may be the layer's.", "scope": "Only a few sorts of loss were searched, and “the by-product” is whatever leaves the layer. The co-reactant has to react within the layer. Any that splits elsewhere on the metal and diffuses in is left out. No other isomer of what leaves was searched.", "series": [{"series": "Selective deposition: a molecule's loss from a layer of hexyne [3-hexyne] on each surface, by H₂ [hydrogen]", "what_changes": "the surface"}, {"series": "Selective deposition: a molecule's loss from a layer of each inhibitor on bare TiN(100), by H₂ [hydrogen]", "what_changes": "the inhibitor"}, {"series": "Selective deposition: a molecule's loss from a layer of hexyne [3-hexyne] on bare TiN(100), by each co-reactant", "what_changes": "the co-reactant"}], "method": {"slab": "The slab was cut from the bulk crystal, with 4 atomic layers. The lowest 2 are held at the bulk's places. Its pattern was then repeated in a wider cell. It carries a layer of C₆H₉ from hexyne, held by C–Ti bonds (hexyne → C₆H₉* + ½ H₂), with 5 in the cell, or 2.8 per nm². Learned potentials proposed that packing, and it's full by our own criterion. For each sort of loss up to three molecules were tried, from the half that the potential finds better held (or the nearest pairs, for a disulfide), and the easiest is given. A weaker one may go sooner, and the last ones later. For this record DFT relaxed all but the 80 held atoms of the slab's 235 (Ti₈₀C₃₀H₄₅N₈₀), in a periodic cell of 13.36 by 13.36 Å at 90° (1.78 nm²) that is 27.5 Å high.", "dft": "Plane-wave PAW DFT, with a cutoff of 510 eV (around which the plane waves fade out), a 2×2 mesh of k-points shifted from Γ by 0.5 and 0.5 of a step, Gaussian smearing of 0.2 eV and a dipole correction. Each gas is one molecule in a box, at the same cutoff. Structures were converged on r²SCAN+rVV10's own forces, to 0.03 eV/Å unless a doubt says otherwise, by our optimiser, in which a learned potential only chooses the next point. Each energy is then a single point with a search for lower electronic states, magnetic ones included. The values in optB88-vdW, rev-vdW-DF2 and RPBE are such single points on r²SCAN+rVV10's structures, and not those methods' own minima or saddles. RPBE has no dispersion term, so can put a state that dispersion binds, as it does a large adsorbed molecule, far too high.", "search_for_poses": "The bound state is the lowest unreacted one that the searches for reactions met, so only places near the reacting sites were tried.", "search_for_reactions": "The sorts of reaction were chosen by rule, from the molecule's groups and the face's sites. Each was searched with the potential PET-MAD (PET-MAD-S 1.6, learned from r²SCAN without spin), with D3(BJ) added, from many docked starts at a few sites of each kind, by climbing from half-made bonds and by driving them. DFT followed the likeliest paths of the likeliest sorts, going by their tops and by how firmly their products are held. A product is its own path's, and a lower one may lie at another site. A saddle has a negative curvature in DFT, and was followed down on both sides. No barrier was searched for between the gas, the bound state and a path's own start. A lower path, or another reaction altogether, may exist.", "warnings": "The optimiser's points go through the program's interface for dynamics, which can warn of a trajectory's energy whenever the search jumps to an unrelated structure. A real change of electronic state at a given structure shows against its single point, and is then listed as a doubt.", "states": "All of these are r²SCAN+rVV10's, unless a key names another method. An atom's number is its place in the cell, and a bonded neighbour is any atom within about 1.3 times the sum of the covalent radii, which at a saddle can be a mere contact. Energies count from the surface before the step, with any arriving gas far away. An imaginary wavenumber is from DFT's curvature along a direction that the optimiser's model gave, so its size is a lower limit. Where a molecule has no bound empty level, its LUMO is a state of its box. A d band's centre is taken from 10 eV below the Fermi level to 5 eV above. The dipole is the whole cell's, and is positive where its positive end is on top. Lists of vibrations hold the other atoms still, and so can give a smaller imaginary one. Positions are those of the molecule and the atoms that hold it, with the vacuum along +z."}, "known_errors": ["This method's transition states missed our check against measurements: r²SCAN+rVV10 put 18 of 19, mostly of small molecules on silicon and metals, lower against the gas than experiments do, and was off by 0.38 eV on average (76% of their mean size, or 3.7 decades in a rate at 250 °C), and rev-vdW-DF2 by 0.30 eV (59%). A second check judged r²SCAN+rVV10's mean errors by pass marks that we fixed beforehand. Its measurements are mostly of small molecules, and its desorptions mostly of weakly bound ones, near 200 K. The 55 free-energy barriers to desorption from metals were 22% off, mostly too high, which passes, but is no better than guessing one value for all (rev-vdW-DF2 was 30% off, mostly too low, and misses). Without Au and Ag r²SCAN+rVV10's error is 32%, which would miss. The 31 on bare oxides and graphite were 18% off, which passes (rev-vdW-DF2 was 29% off, and misses). The 20 prefactors of desorption were 1.5 decades off, mostly too high, which only just passes, but is no better than guessing one value for all. The 16 free-energy barriers to a first reaction on metals were 26% off, mostly too low, which misses (rev-vdW-DF2 was 26% off, mostly too low, and misses). The 14 free-energy barriers to a layer's decomposition on metals were 51% off, mostly too high, which misses, and is no better than guessing one value for all (rev-vdW-DF2 was 50% off, and misses). The worst was four times too high, in a perfect layer that left its fragments no free site, and 3 more layers gave no value. The 10 chances that a precursor reacts at a collision were 4.2 decades off, too high in 8, which misses, and is no better than guessing one value for all (rev-vdW-DF2 was 4.0 decades off, too high in 8, and misses). About half of those references are our estimates from the dose that saturates a face, whereas the calculation is for its best site. The 12 chances that H₂ or CH₄ reacts at a collision with a metal were 1.6 decades off, too high in 12, which passes (rev-vdW-DF2 was 1.0 decades off, too high in 10, and passes). The 43 full layers' densities were 27% off, which misses. On metals the outcome was right for 42 of 43 molecules that react on heating, and 18 of 27 that leave whole, which misses. Another 5 of its slowest cases hadn't ended. No rate was checked for a precursor of Mo, Ru or Hf, on a native oxide, or for any precursor on a layer.", "Outside the rates, energies are electronic ones, extrapolated to no smearing, with no zero-point, thermal or entropy terms and no spin–orbit coupling. They hold for this slab and coverage, and the slab's size wasn't varied for this case.", "The layer is one small, perfect patch, and its neighbours' rearranging adds noise to every energy. A molecule beside a gap, a step or an earlier loss may go much sooner. One that has made further bonds to the face or to its neighbours, which this layer leaves out, may go much later.", "These are calculated steps on ideal slabs, and no forecast of whether or where a film grows, even where the methods agree. A rule that we built on such steps called 22 of 50 published cases of selective deposition rightly (44%), where always saying “no selectivity” gets 25."], "doubts": ["Some of these results are doubtful; see the notes after them."], "binding": {"value": {"quantity": "adsorption energy, which is negative where it binds. With its sign turned it's the barrier to desorption, if none lies in the way of adsorption"}, "held_by": "no bond or hydrogen bond, going by distances", "shortest_distances_Å": {"its H to the face's Ti": 2.21}, "states": {"the surface alone": {"bonded_neighbours_Å": {"Ti138": "N118 1.99, N141 2.09, N144 2.10, N143 2.11, N152 2.12"}, "bader_charges_e": {"Ti138": 1.86}, "work_function_eV": 3.19, "d_band_centres_from_the_fermi_level_eV": {"Ti138": 0.56}, "dipole_e_Å": -0.67}, "the free molecule": {"bonded_neighbours_Å": {"H236": "H237 0.74", "H237": "H236 0.74"}, "bader_charges_e": {"H236": 0.0, "H237": 0.0}, "homo_lumo_gap_eV": {"r²SCAN+rVV10": 10.91}}, "the bound molecule": {"bonded_neighbours_Å": {"Ti138": "N118 2.03, N141 2.10, N144 2.10, N143 2.11, N152 2.12", "H236": "H237 0.76", "H237": "H236 0.76"}, "bader_charges_e": {"Ti138": 1.86, "H236": -0.01, "H237": -0.01, "sum over the atoms from the gas": -0.02}, "work_function_eV": 3.19, "dipole_e_Å": -0.67}}, "vibrations": {"method": "r²SCAN+rVV10, harmonic, with imaginary wavenumbers written as negative", "moving_atoms": "H2", "zero_point_energy_less_the_reactants_eV": 0.13, "wavenumbers_per_cm": [4084, 940, 490, 437, 322, 294]}, "positions_Å": "N118 5.35 2.68 10.23; Ti138 5.34 2.67 12.25; N141 6.02 4.66 12.30; N143 4.66 0.67 12.36; N144 7.35 2.03 12.31; N152 3.33 3.32 12.36; H236 5.65 2.40 14.43; H237 5.28 3.07 14.43"}, "reactions": [{"sort": "the group's replacement by the co-reactant", "equation": "C₆H₉* + H₂ → hexyne + H*", "reacting_bonds": {"where_the_path's_search_began": "at a Ti atom bonded to one C and five N, for the first molecule that was tried", "bonds_to_form": ["H237–C210"], "bonds_to_break": ["H236–H237"], "pairs_that_the_search_drew_together": ["H236–Ti140"], "bonds_free_to_break_or_stay": ["C208–Ti133", "C209–Ti133", "C210–Ti140"]}, "outcome": "One saddle was found on the path.", "values": [{"quantity": "barrier, from the bound molecule to the highest saddle"}, {"quantity": "energy of the highest saddle, from the reactants apart", "eV": {"optB88-vdW": 0.5, "rev-vdW-DF2": 0.49, "RPBE": 0.54}}, {"quantity": "reaction energy with all the products on the surface, from the reactants apart", "eV": {"r²SCAN+rVV10": 0.0, "optB88-vdW": -0.01, "rev-vdW-DF2": 0.03, "RPBE": -0.27}, "agreement": "The slab's 3 methods with dispersion lie on both sides of zero, and span 0.04 eV."}, {"quantity": "reaction energy with the by-product in the gas, from the reactants apart", "eV": {"r²SCAN+rVV10": 0.72, "optB88-vdW": 0.83, "rev-vdW-DF2": 0.64, "RPBE": -1.11}, "agreement": "The slab's 3 methods with dispersion agree on the sign, and span 0.19 eV, or 26% of r²SCAN+rVV10's value. RPBE, without dispersion, has the opposite sign to r²SCAN+rVV10."}, {"quantity": "desorption energy of the by-product, which includes the surface's relaxation afterwards, with no barrier searched for"}], "states": [{"state": "the path's start", "is": "a minimum", "energy_eV": -0.07, "lengths_Å": {"H237–C210": 2.4, "H236–H237": 0.77, "H236–Ti140": 2.09, "C208–Ti133": 2.23, "C209–Ti133": 3.12, "C210–Ti140": 4.42}}, {"state": "the saddle", "is": "a saddle", "lengths_Å": {"H237–C210": 1.35, "H236–H237": 1.01, "H236–Ti140": 1.86, "C208–Ti133": 2.42, "C209–Ti133": 3.08, "C210–Ti140": 3.82}, "angles_deg": {"H236–H237–C210": 162, "Ti140–C210–H237": 15}, "imaginary_wavenumber_per_cm": 743, "bonded_neighbours_Å": {"Ti133": "N146 2.11, N151 2.13, N145 2.13, N150 2.13, N113 2.14, C208 2.42", "Ti140": "H236 1.86, N120 2.10, N142 2.12, N158 2.12, N146 2.13, N145 2.13", "C208": "C209 1.26, C207 1.49, Ti133 2.42", "C209": "C208 1.26, C210 1.37", "C210": "H217 1.09, H237 1.35, C209 1.37, C211 1.52", "H236": "Ti140 1.86", "H237": "C210 1.35"}, "bader_charges_e": {"Ti133": 1.91, "Ti140": 1.87, "C208": -0.03, "C209": -0.53, "C210": 0.0, "H236": -0.4, "H237": 0.22}, "work_function_eV": 3.19, "dipole_e_Å": -0.67}, {"state": "the path's end", "is": "a minimum", "energy_eV": 0.0, "lengths_Å": {"H237–C210": 1.09, "H236–H237": 2.02, "H236–Ti140": 1.75, "C208–Ti133": 3.4, "C209–Ti133": 3.59, "C210–Ti140": 4.18}, "bonded_neighbours_Å": {"Ti133": "N113 2.02, N146 2.11, N145 2.11, N151 2.12, N150 2.12", "Ti140": "H236 1.75, N158 2.12, N146 2.12, N142 2.12, N145 2.13, N120 2.20", "C208": "C209 1.21, C207 1.45", "C209": "C208 1.21, C210 1.45", "C210": "H237 1.09, H217 1.10, C209 1.45, C211 1.53", "H236": "Ti140 1.75", "H237": "C210 1.09"}, "bader_charges_e": {"Ti133": 1.87, "Ti140": 1.91, "C208": -0.15, "C209": -0.3, "C210": 0.13, "H236": -0.51, "H237": 0.05}, "work_function_eV": 3.22}, {"state": "the surface after the step", "is": "a minimum", "lengths_Å": {"H236–Ti140": 1.76}, "bonded_neighbours_Å": {"Ti133": "N113 2.00, N145 2.11, N146 2.11, N150 2.11, N151 2.12", "Ti140": "H236 1.76, N146 2.11, N158 2.12, N145 2.12, N142 2.12, N120 2.22", "H236": "Ti140 1.76"}, "bader_charges_e": {"Ti133": 1.85, "Ti140": 1.91, "H236": -0.53}, "work_function_eV": 3.38, "dipole_e_Å": -0.85}, {"state": "the leaving gas", "is": "a molecule of C₆H₁₀", "lengths_Å": {"H237–C210": 1.09}, "bonded_neighbours_Å": {"C208": "C209 1.21, C207 1.45", "C209": "C208 1.21, C210 1.45", "C210": "H237 1.09, H217 1.09, C209 1.45, C211 1.53", "H237": "C210 1.09"}, "bader_charges_e": {"C208": -0.21, "C209": -0.21, "C210": 0.15, "H237": 0.01}, "homo_lumo_gap_eV": {"r²SCAN+rVV10": 5.93}}], "vibrations_at_its_top": {"method": "r²SCAN+rVV10, harmonic, with imaginary wavenumbers written as negative", "moving_atoms": "C6H11", "zero_point_energy_less_the_reactants_eV": 0.08, "wavenumbers_per_cm": [3126, 3100, 3093, 3079, 3058, 3018, 3013, 2987, 2930, 2030, 1600, 1492, 1485, 1479, 1473, 1429, 1392, 1388, 1383, 1361, 1312, 1293, 1272, 1223, 1105, 1084, 1082, 1073, 1014, 942, 870, 825, 794, 779, 603, 559, 541, 427, 350, 264, 252, 175, 160, 145, 129, 119, 115, 98, 74, 68, -748]}, "positions_Å": {"the saddle": "N113 12.02 2.67 10.27; N120 10.68 5.34 10.24; Ti133 12.04 2.68 12.41; Ti140 10.69 5.37 12.34; N142 8.67 6.01 12.34; N145 10.02 3.34 12.40; N146 12.71 4.69 12.36; N150 11.37 0.66 12.37; N151 14.05 2.00 12.31; N158 11.36 7.37 12.35; C206 13.67 1.39 16.73; C207 13.60 1.56 15.22; C208 12.54 2.51 14.77; C209 11.71 3.18 15.43; C210 10.79 4.07 15.93; C211 11.24 5.17 16.88; H212 14.50 0.73 17.02; H213 12.74 0.96 17.12; H214 13.82 2.36 17.21; H215 13.46 0.58 14.75; H216 14.57 1.91 14.84; H217 9.81 3.66 16.17; H218 11.29 4.82 17.91; H219 10.54 6.01 16.83; H220 12.23 5.53 16.59; H236 10.60 5.60 14.18; H237 10.63 4.81 14.82", "the surface after the step": "N113 12.02 2.67 10.24; N120 10.68 5.34 10.23; Ti133 12.02 2.67 12.24; Ti140 10.70 5.35 12.45; N142 8.69 6.01 12.35; N145 10.02 3.34 12.36; N146 12.70 4.67 12.36; N150 11.36 0.67 12.36; N151 14.03 2.00 12.39; N158 11.36 7.36 12.36; H236 10.75 5.36 14.21"}}], "notes_on_the_results": {"doubts": ["The layer is crowded, in that its weakest molecule gains 0.4 eV less than a lone one in r²SCAN+rVV10. Any one molecule's loss can relieve that, so a fast loss may only thin the layer."]}, "run_times": ["r²SCAN+rVV10 relaxation, with the learned potential PET-MAD choosing the steps, 6 runs (221 to 237 atoms): 375 to 999 s each on 16 vCPUs (AMD EPYC, Intel Xeon).", "r²SCAN+rVV10 single point, with a search for lower electronic states, 9 runs (221 to 237 atoms): 991 to 3,169 s each on 16 vCPUs (AMD EPYC, Intel Xeon).", "r²SCAN+rVV10 relaxation of a molecule in the DFT code, with the learned potential PET-MAD choosing the steps, 2 runs (2 to 16 atoms): 15 to 50 s each on 8 vCPUs (AMD EPYC, Intel Xeon).", "r²SCAN+rVV10 single point of a molecule in the DFT code, with a search for lower electronic states, 2 runs (2 to 16 atoms): 15 to 151 s each on 8 vCPUs (AMD EPYC, Intel Xeon).", "search for the step's paths with the learned potential PET-MAD and D3(BJ) (237 atoms): 8,025 s on 32 vCPUs (AMD EPYC).", "r²SCAN+rVV10 search for saddles and their ends in the DFT code, with the learned potential PET-MAD choosing the steps (237 atoms): 10,785 s on 16 vCPUs (Intel Xeon).", "anneals by molecular dynamics, and relaxations with a learned potential, and not DFT (221 atoms): 80 s on one shared H100.", "rev-vdW-DF2 single point of a molecule in the DFT code, with a search for lower electronic states, 2 runs (2 to 16 atoms): 9 to 50 s each on 8 vCPUs (AMD EPYC, Intel Xeon).", "optB88-vdW single point of a molecule in the DFT code, with a search for lower electronic states, 2 runs (2 to 16 atoms): 10 to 48 s each on 8 vCPUs (AMD EPYC, Intel Xeon).", "RPBE single point of a molecule in the DFT code, with a search for lower electronic states, 2 runs (2 to 16 atoms): 5 to 25 s each on 8 vCPUs (AMD EPYC, Intel Xeon).", "rev-vdW-DF2 single point, with a search for lower electronic states (235 atoms): 954 s on 16 vCPUs (Intel Xeon).", "optB88-vdW single point, with a search for lower electronic states (235 atoms): 628 s on 16 vCPUs (Intel Xeon).", "RPBE single point, with a search for lower electronic states (235 atoms): 555 s on 16 vCPUs (AMD EPYC).", "rev-vdW-DF2 single points on 4 structures in the DFT code, with a search for lower electronic states (237 atoms): 2,768 s on 16 vCPUs (Intel Xeon).", "optB88-vdW single points on 4 structures in the DFT code, with a search for lower electronic states (237 atoms): 1,594 s on 16 vCPUs (AMD EPYC).", "RPBE single points on 4 structures in the DFT code, with a search for lower electronic states (237 atoms): 5,020 s on 16 vCPUs (Intel Xeon).", "r²SCAN+rVV10 force constants by finite differences in the DFT code, 8 runs (221 to 237 atoms): 884 to 17,333 s each on 16 vCPUs (AMD EPYC, Intel Xeon).", "r²SCAN+rVV10 force constants by finite differences in the DFT code, 2 runs (2 to 16 atoms): 29 to 1,301 s each on 8 vCPUs (AMD EPYC, Intel Xeon)."]}